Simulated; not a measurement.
{"formula": "CoNi3", "space_group": "R-3m", "property": "surface energy and work function", "of": {"face": "(0 0 0 1)", "terminations": ["Ni, with Co at 2.02 Å beneath it as cut", "Ni, with Ni at 2.03 Å and Co at 4.05 Å beneath it as cut"]}, "method": {"name": "r²SCAN on a slab", "program": "dft", "known_error": "In our r²SCAN tests on four faces of Fe and Ni, work functions were 0.25 to 1.0 eV too low, and Fe's mean surface energy matched measurement; other magnets' are untested."}, "notes": ["The slab was started in the crystal's magnetic order, and no other was tried at the face.", "The surface stress is rough: in our test on one face of a metal, it went from 0.8 to 1.9 N/m with the mesh and the thickness.", "The moments are sizes, for each element's outermost atoms, however deep those lie. Each is within a sphere whose radius is about 0.4 of its atom's shortest bond, so a change in that bond at the face changes the value by that alone.", "The cut breaks 57.5 Ni–Ni (2.47 Å) bonds per nm², for the two new faces together.", "The slab's two sides differ, so its energy and stress are their means, and any pair of numbers is in the order of the terminations.", "The slab is bare and stoichiometric. A learned potential (PET-OMat) chose its cut and starting positions, from which r²SCAN relaxed it, with its middle held. A reconstruction may have been missed, and no other thickness was tried.", "The remaining notes are on the crystal's structure and ground state.", "r²SCAN puts the magnetic metals Cr, Fe and Co too low in energy beside many of their compounds, so one that has been made can seem unstable, most of all where that element is among its competing phases.", "r²SCAN can give a metal moments that are too large, or that the real one lacks, and can choose the wrong order."], "values": {"mean_surface_energy_J_per_m2": 2.06, "work_function_eV": [4.77, 4.93], "mean_tensile_surface_stress_averaged_over_directions_N_per_m": 2.2, "outer_atoms_move_out_from_slab_middle_A": [{"Ni": -0.01}, {"Ni": -0.02}], "moment_within_spheres_of_topmost_atoms_μB": [{"Ni": 0.85, "Co": 2.0}, {"Ni": 0.86, "Co": 1.96}], "their_moment_within_spheres_in_the_crystal_μB": [{"Ni": 0.78, "Co": 1.97}, {"Ni": 0.76, "Co": 1.97}]}, "structure": {"cell": {"a": 2.454, "c": 24.272}, "sites": [["Co", "3a", 0, 0, 0], ["Ni", "3b", 0, 0, 0.5], ["Ni", "6c", 0, 0, 0.2502]], "relaxed_in": "r²SCAN", "starting_structure": "a calculated one from the Alexandria database", "slab": {"atoms": 8, "thickness_A": 16.2, "surface_cell": {"a": 2.45, "b": 2.45, "gamma": 120.0}}}, "ground_state": {"method": "r²SCAN", "program": "dft", "energy_above_hull_meV_per_atom": 16, "magnetic_order": "ferromagnetic"}, "run_times": {"this_property": ["The learned potential PET-OMat, first guess at the structure, which DFT may not use (4 atoms): 13 s on 4 vCPUs (Intel Xeon).", "The learned potential PET-OMat, screening and relaxations of candidate slabs, 3 runs (at most 96 atoms): from 17 s (1 face) to 91 s (13 faces) on 16 vCPUs (Intel Xeon), summing to 2.3 min.", "r²SCAN relaxation in a fixed cell, 4 runs (spin-polarised, cell with vacuum, 4 steps): from 9 s (8 atoms, 225 k-points) to 2.3 min (40 atoms, 45 k-points) on 16 vCPUs (AMD EPYC), summing to 5.2 min.", "r²SCAN single point, 3 runs (spin-polarised): from 25 s (8 atoms, 529 k-points, cell with vacuum) to 86 s (4 atoms, 4,991 k-points) on 4 vCPUs (AMD EPYC), summing to 2.6 min.", "r²SCAN single point, 5 runs (spin-polarised): from 34 s (4 atoms, 5,313 k-points) to 4.9 min (40 atoms, 92 k-points, cell with vacuum) on 16 vCPUs, summing to 11 min.", "Together these used 5.3 vCPU-hours.", "These runs were for 4 cuts of its faces together."]}}